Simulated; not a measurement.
{"formula": "TiTa2Te4", "space_group": "C2/m", "property": "magnetic ground state among collinear orders", "method": {"name": "r²SCAN", "program": "dft", "known_error": "On metals with no moment on V to Ni or in an f shell in our tests, it told rightly whether a magnet has a net moment or is an antiferromagnet in 4 of 7, gave moments to 7 of 18 that have no magnetic order, and made weak magnets' moments several times too large. Its competing phases and elements may have used any of our builds. Put on one zero, their energies agreed within 0.13 meV per atom in nine of ten, but about one magnetic run in fifty ended in another state."}, "notes": ["The moments are spins alone, and a site's is that within a sphere whose radius is about 0.4 of its atom's shortest bond.", "A label such as Te2 counts that element's sites, in the structure's order.", "The values with spin–orbit coupling rest on a further run, with no atom moved and the spins started along c. All the others leave it out.", "r²SCAN can give a metal moments that are too large, or that the real one lacks, and can choose the wrong order."], "caution": "Some of these results are doubtful; see the notes after them.", "structure": {"cell": {"a": 15.145, "b": 3.672, "c": 6.757, "beta": 114.33}, "sites": [["Ti", "2a", 0, 0, 0], ["Ta", "4i", 0.2546, 0, 0.3304], ["Te", "4i", 0.1016, 0, 0.4501], ["Te", "4i", 0.3571, 0, 0.0208]], "relaxed_in": "r²SCAN", "starting_structure": "a calculated one from the Alexandria database"}, "values": {"magnetic_order": "antiferromagnetic", "kind_of_order_is_decided_in_this_method": true, "net_moment_μB_per_formula_unit": 0.0, "site_moments_μB": {"Ti": [1.21, -1.21], "Ta": [0.07, -0.07], "Te2": [0.04, -0.04]}, "with_spin_orbit": {"sizes_of_spin_moments_μB": {"Ti": 1.22}}, "without_it_on_the_same_k_points": {"sizes_of_spin_moments_μB": {"Ti": 1.21}}, "list_of_orders": [{"order": "the ground state's order (spins opposed in none of the Ti–Ti pairs at 3.70 Å, all at 6.76 Å and none at 7.77 Å)", "energy_meV_per_magnetic_atom": -3.1}, {"order": "spins opposed in none of the Ti–Ti pairs at 3.70 Å, all at 6.76 Å and half at 7.77 Å", "energy_meV_per_magnetic_atom": -1.8}, {"order": "parallel spins", "energy_meV_per_magnetic_atom": 0}, {"order": "spins opposed in none of the Ti–Ti pairs at 3.70 Å, all at 6.76 Å and all at 7.77 Å", "energy_meV_per_magnetic_atom": 0.1}, {"order": "spins opposed in all of the Ti–Ti pairs at 3.70 Å, none at 6.76 Å and half at 7.77 Å", "energy_meV_per_magnetic_atom": 28}]}, "ground_state": {"method": "r²SCAN", "program": "dft", "energy_above_hull_meV_per_atom": 42}, "notes_on_the_results": {"notes": ["By their coarse meshes of k-points, the list's energies can be several meV off.", "Spins are parallel out to 3.67 Å, and opposed in all of the Ti–Ti pairs at 6.76 Å and in none at 7.34 Å. The spins form alternating (001) layers, 6.2 Å apart.", "This is the lowest state found from ten collinear starts. The list's distances and energies, per Ti, are from rougher runs with fewer k-points, on the structure relaxed from parallel spins. With the two compared states relaxed and with the full k-points, this state lies 7.1 meV per Ti below parallel spins. The list leaves out further states, from +0.6 up."]}}